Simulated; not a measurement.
{"molecule": "MnH(CO)2", "what": "The cross section and rate for the ionisation of dicarbonylhydridomanganese by electrons, with its polarisability, in the gas", "formula": "C2HMnO2", "ligands": {"CO": "carbonyl"}, "about": "Each species is calculated as one molecule in vacuum, in its lowest form found. Molecules are chosen to fill series, and some have never been made.", "series": ["The ions of MH(CO)2, in the gas", "The ions of Mn(CO)2X, in the gas", "The ions of MnH(CO)ₙ, in the gas"], "method": {"structure": "The lowest form found of the neutral, a quintet, from starts that the learned potential OrbMol-v2 proposed. It was relaxed in ωB97X-D3(BJ), in PySCF.", "cross_section": "The binary-encounter-Bethe (BEB) model of Kim and Rudd (Phys. Rev. A 50, 3954), a formula with no fitted constant, on the binding and kinetic energies of Hartree–Fock orbitals from PySCF 2.15.1. Those are in def2-TZVP. The level with the largest share (84%) of the orbital that ωB97X-D3(BJ)'s ion lacks is moved to ωB97M-V's vertical ionisation energy, as is any that lies above that, and the others keep Hartree–Fock's energies, which are often too deep. The rates depend strongly on those levels, so they're rougher than the peak. It's the total over all the ions that a collision gives, but leaves out excitation followed by autoionisation. Orbitals of like energies are listed together. Atoms beyond Ne have that basis uncontracted, and SBKJC core potentials, after Huo and Kim (Chem. Phys. Lett. 319, 576). Ionisation from those cores is left out.", "on_G₀W₀'s_levels": "The same sum, on ωB97X-D3(BJ)'s orbitals in that basis, with their binding energies from PySCF's G₀W₀ (density-fitted, by analytic continuation), and with no level moved. Each estimates a band of the photoelectron spectrum, without spin–orbit coupling, though beyond about 20 eV a real band often breaks up into satellites. Levels that DFT puts deeper than 40 eV only keep DFT's energies, and are marked so. A level's make-up is Löwdin's, in the free atoms' orbitals. Each spin has levels of its own, which only roughly stand for the ion's multiplets.", "dipole_and_polarisability": "ωB97M-V without its VV10 term, in PySCF, with all electrons in x2c-TZVPPall and diffuse functions. The polarisability is the electronic part alone, from the dipole in small static fields."}, "checks_against_measurements": ["On 1 measured peak cross section of a transition metal's compound, BEB on Hartree–Fock's levels is off by 0.30 Å² (2.0%), but that is too few to judge. BEB on G₀W₀'s levels is off by 9.7%.", "The rates, and the cross sections away from the peak, aren't checked.", "On 23 measured first photoelectron bands of transition metals' compounds (mostly closed shells), G₀W₀ is off by a mean of 0.25 eV (2.6%) and at most 0.7 eV, which passes the limit of 5% that was set beforehand. Their deeper levels aren't checked.", "On 16 measured polarisabilities (of hydrides, halides, three metallocenes and OsO4), ωB97M-V is off by a mean of 0.31 Å³ (3.6%), which passes the limit of 6% that was set beforehand, as do its trends. It had no case like this one, so this counts as unchecked."], "doubts": ["Some of these results are doubtful; see the notes after them."], "vertical_ionisation_energy_eV": {"ωB97M-V": 7.19, "PBE0-D3(BJ)": 7.34, "r²SCAN-D4": 7.5, "B2GP-PLYP-D3(BJ)": 6.89, "CCSD(T)": 6.9}, "Hartree–Fock_orbitals_[binding_eV,kinetic_eV,electrons]": [[6.3, 40.6, 1, "moved to the ionisation energy"], [9.8, 22.3, 1], [10.9, 17.7, 1], [13.6, 114.1, 1], [16.1, 131.2, 2], [16.6, 139.2, 2], [16.9, 51.1, 2], [17.3, 52.4, 2], [17.5, 83.3, 3], [18.3, 46.5, 1], [18.5, 54.4, 2], [18.7, 76.2, 1], [18.9, 106.4, 1], [22.0, 69.9, 3], [22.5, 66.2, 1], [41.2, 78.0, 4], [60.7, 91.9, 3], [74.7, 94.6, 3], [99.6, 50.3, 1], [111.3, 51.2, 1], [309.4, 436.1, 4], [562.2, 794.4, 4]], "BEB_cross_section_Å²": {"8 eV": 0.0993, "10 eV": 0.362, "12 eV": 0.831, "15 eV": 1.55, "20 eV": 2.85, "30 eV": 5.43, "50 eV": 7.78, "70 eV": 8.54, "100 eV": 8.67, "200 eV": 7.47, "500 eV": 4.75, "1000 eV": 2.99}, "its_peak": {"eV": 90, "Å²": 8.7}, "BEB_rate_coefficient_for_Maxwellian_electrons_m³_per_s": {"kT = 2 eV": {"value": 4.6e-16, "with_the_methods'_highest_and_lowest_ionisation_energies": [4e-16, 5.4e-16]}, "kT = 3 eV": {"value": 2.5e-15, "with_the_methods'_highest_and_lowest_ionisation_energies": [2.3e-15, 2.8e-15]}, "kT = 5 eV": {"value": 1.2e-14, "with_the_methods'_highest_and_lowest_ionisation_energies": [1.2e-14, 1.3e-14]}, "kT = 10 eV": {"value": 5.8e-14, "with_the_methods'_highest_and_lowest_ionisation_energies": [5.6e-14, 5.9e-14]}}, "on_G₀W₀'s_levels": {"G₀W₀_levels_[binding_eV,kinetic_eV,electrons,make-up]": [[6.8, 67.1, 1, "36% Mn 3d, 32% C 2p"], [8.7, 44.5, 1, "49% H 1s"], [9.4, 148.3, 1, "71% Mn 3d"], [9.6, 31.4, 1, "68% H 1s"], [10.8, 136.2, 1, "81% Mn 3d"], [11.2, 140.7, 1, "83% Mn 3d"], [11.2, 164.4, 2, "96% Mn 3d"], [15.0, 51.3, 1, "41% C 2s, 29% C 2p"], [15.4, 68.4, 1, "29% C 2s, 25% Mn 3d"], [16.2, 49.5, 2, "34% O 2p, 29% C 2p"], [16.2, 54.5, 2, "59% O 2p, 28% C 2p"], [16.6, 54.4, 6, "68% O 2p, 29% C 2p"], [19.6, 69.3, 4, "53% O 2p"], [35.4, 79.2, 4, "58% O 2s"], [55.2, 92.0, 3, "99% Mn 3p", "DFT's"], [60.9, 93.9, 3, "99% Mn 3p", "DFT's"], [88.1, 50.2, 1, "98% Mn 3s", "DFT's"], [93.4, 50.9, 1, "98% Mn 3s", "DFT's"], [283.3, 435.4, 4, "100% C 1s", "DFT's"], [526.0, 793.7, 4, "100% O 1s", "DFT's"]], "BEB_cross_section_Å²": {"8 eV": 0.112, "10 eV": 0.434, "12 eV": 1.01, "15 eV": 1.87, "20 eV": 3.67, "30 eV": 6.73, "50 eV": 9.48, "70 eV": 10.4, "100 eV": 10.5, "200 eV": 9.07, "500 eV": 5.76, "1000 eV": 3.61}, "its_peak": {"eV": 90, "Å²": 10.6}, "BEB_rate_coefficient_for_Maxwellian_electrons_m³_per_s": {"kT = 2 eV": 5.6e-16, "kT = 3 eV": 3.1e-15, "kT = 5 eV": 1.6e-14, "kT = 10 eV": 7.2e-14}, "agreement": "Its first level, at 6.82 eV, is 5% below ωB97M-V's vertical ionisation energy. Its peak is 22% above that on Hartree–Fock's levels, and its rate at kT = 3 eV is 23% above theirs."}, "in_ωB97M-V": {"dipole_moment_D": 2.51, "mean_polarisability_Å³": 11.9}, "atoms_in_ωB97X-D3(BJ)_Å": "Mn 0.000 0.000 0.000; H 0.692 0.669 -1.362; C 0.739 -0.395 1.860; O 1.169 -0.607 2.889; C -1.876 -0.708 0.376; O -2.925 -1.099 0.566", "notes_on_the_results": {"doubts": ["The methods disagree on the spin of MnH(CO)2: the triplet is lower in r²SCAN-D4 and B2GP-PLYP-D3(BJ), by up to 0.12 eV. The relaxed MnH(CO)2 is taken as the quintet in every method.", "In the reference determinant of B2GP-PLYP-D3(BJ), MnH(CO)2 is a mixture of spins (⟨S²⟩ is 6.59, against 6.00 for a pure quintet), which makes B2GP-PLYP-D3(BJ) less sure."]}, "run_times": ["ωB97X-D3(BJ) relaxations of a neutral species, with its vibrations, and its single points in four functionals and with spin–orbit coupling, and its ions at that structure, its Hartree–Fock orbitals and its dipole in small fields, in PySCF (6 atoms): 2,036 s on 4 vCPUs (AMD EPYC).", "ωB97X-D3(BJ) single points of a neutral and its cation, with the neutral's Hartree–Fock orbitals and G0W0 levels, in PySCF (6 atoms): 88 s on 4 vCPUs (AMD EPYC)."]}